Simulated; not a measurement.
{"material": "amorphous N₃₈Si₃₇C₂₅ at 2.584 g/cm³", "family": "covalent amorphous films", "design": {"base": "Si", "second": "C", "second_percent": 25, "third": "N", "third_percent": 38, "fourth": null, "fourth_percent": 0, "packing": 86}, "nominal_atomic_percent": {"C": 25.0, "N": 38.0, "Si": 37.0}, "method": "One cell of this glass, which learned potentials quenched from the melt and DFT then relaxed. One cell's values scatter about the glass's. Springs hindered gas molecules from forming while it was hot, and where there is Si they also hinder any O from bonding to C or H. The density is an input. So fast a quench leaves far more dangling bonds than a real film has, and the composition may really crystallise or unmix. VASP then calculated the cells in r²SCAN+rVV10 at one k-point, without spin. A cell counts as relaxed if no force is over 0.15 eV/Å. A learned potential proposes how the ions follow a strain or a field, and directions in which it slides are pinned. That can leave one cell's modulus a fifth too high. The moduli are Voigt's averages, an upper bound. Neighbours are counted within 0.4 Å of the sum of their covalent radii but not across four-membered rings, and their means are over the atoms other than hydrogen. The mean bond length averages each kind of bond's median, and leaves out bonds to hydrogen. The formation energy is from the elements' crystals and molecules, whose runs had their own cutoff and k-meshes, with no correction. The electrons' responses are plain r²SCAN's. The spectrum is of independent electrons on a finer mesh, with the empty bands raised by HSE06's shift. The index is at 633 nm, from ε∞ in a finite field, with that spectrum's dispersion. A defect's absorption can pull a cell's index below √ε∞.", "check_against_measurements": {"summary": "Against measurements on deposited films, at their measured densities, this method's mean error, and its root-mean-square error in a change, were: Young's modulus 15% high and 31% (9 cases, and 4 with no value); index 31% high and 76% (10 cases, and 7 with no value); dielectric constant κ 4% low and 23% (13 cases, and 1 with no value). Over amorphous materials of all sorts, they were 1% high and 2% for 50 bond lengths, and 1% high and 13% for 53 coordination numbers. The index did no better than predicting no change. No formation energy or thermal conductivity was compared.", "properties": {"Young's modulus": {"bar": "missed, with an error in a change of 31%, against a bar of 22% and 143% for predicting no change", "least_change_taken_as_resolved": "37%"}, "dielectric constant κ": {"bar": "missed, with an error in a change of 23%, against a bar of 15% and 40% for predicting no change", "least_change_taken_as_resolved": "27%"}, "mean bond length": {"bar": "missed, with an error in a change of 2.7% among films, against a bar of 2% and 22% for predicting no change", "least_change_taken_as_resolved": "4%"}, "mean coordination number": {"bar": "missed, with an error in a change of 13% (15% among films), against a bar of 10% and 69% for predicting no change", "least_change_taken_as_resolved": "17%"}}, "failed": {"refractive index": "an error in a change of 76%, against a bar of 3.5% and 18% for predicting no change"}}, "atoms_in_the_cell": {"C": 25, "N": 38, "Si": 37}, "density_g_per_cm3": 2.584, "youngs_modulus_gpa": 217.607, "mean_coordination": 3.38, "mean_bond_length_angstrom": 1.745, "formation_energy_ev_per_atom": -0.493, "pressure_gpa": -5.984, "bulk_modulus_gpa": 127.72, "shear_modulus_gpa": 89.474, "electronic_dielectric_constant": 4.9, "hse06_gap_between_levels_at_gamma_ev": 0.908, "failures": [], "structure_from_the_learned_potential": {"cubic_cell_side_angstrom": 10.635, "positions_angstrom": {"C": [[2.123, 2.356, 1.009], [9.061, 4.069, 6.519], [10.309, 4.113, 7.043], [4.028, 8.341, 4.816], [7.976, 4.359, 6.008], [5.149, 10.483, 8.488], [5.122, 3.705, 3.311], [8.317, 5.673, 0.318], [3.155, 2.684, 1.915], [0.027, 6.598, 6.701], [7.217, 4.843, 0.334], [2.606, 8.488, 4.386], [10.598, 9.604, 2.478], [0.889, 7.174, 5.841], [7.661, 1.771, 3.548], [4.393, 3.626, 1.864], [4.55, 7.953, 5.986], [6.462, 9.972, 8.18], [0.372, 5.307, 7.27], [4.442, 4.97, 1.173], [7.25, 3.404, 1.088], [1.66, 7.846, 5.106], [5.289, 7.474, 6.96], [7.062, 4.909, 5.195], [8.926, 1.525, 3.06]], "N": [[0.053, 2.497, 9.271], [2.517, 7.381, 0.373], [4.196, 4.959, 5.966], [8.195, 7.575, 8.631], [2.266, 3.461, 7.686], [6.398, 0.804, 6.063], [2.479, 8.705, 8.645], [5.04, 2.631, 9.873], [8.06, 8.217, 6.319], [5.636, 4.931, 8.55], [3.306, 0.214, 6.648], [9.062, 0.742, 7.792], [4.841, 0.684, 3.583], [2.999, 0.575, 9.633], [10.497, 9.159, 7.68], [10.616, 6.457, 1.747], [7.398, 2.283, 8.572], [6.032, 6.648, 3.763], [5.241, 0.786, 0.875], [8.761, 7.573, 3.691], [0.058, 7.409, 9.753], [1.287, 0.414, 4.194], [4.888, 2.621, 7.197], [3.043, 2.401, 5.12], [10.162, 3.574, 1.179], [2.76, 10.33, 1.782], [3.144, 6.067, 8.331], [4.851, 8.725, 2.095], [4.123, 5.955, 1.918], [0.759, 1.208, 6.692], [8.918, 8.581, 0.775], [4.909, 7.194, 10.172], [6.789, 9.463, 4.077], [8.415, 4.862, 3.006], [9.058, 1.005, 0.25], [0.671, 10.135, 10.367], [9.429, 10.189, 5.199], [1.3, 4.949, 10.117]], "Si": [[1.823, 5.007, 8.405], [4.875, 0.939, 6.89], [8.278, 8.892, 4.786], [2.094, 1.003, 5.609], [7.097, 3.56, 3.011], [7.722, 6.139, 3.931], [3.326, 10.128, 8.28], [4.613, 5.804, 7.43], [10.16, 10.593, 6.787], [6.899, 8.277, 7.622], [4.473, 10.445, 2.064], [0.818, 3.371, 0.033], [5.515, 5.495, 10.212], [9.081, 1.717, 9.226], [0.705, 2.663, 7.644], [9.878, 10.078, 0.724], [0.784, 8.888, 9.129], [9.72, 7.956, 2.265], [5.516, 8.28, 3.644], [5.34, 5.128, 4.588], [1.011, 6.524, 0.29], [7.393, 0.83, 7.553], [2.011, 0.493, 0.395], [5.887, 3.196, 8.507], [6.446, 0.523, 4.359], [8.929, 2.356, 1.358], [4.642, 0.967, 9.882], [8.895, 7.329, 10.171], [3.538, 3.412, 6.462], [1.778, 9.779, 3.094], [9.398, 7.824, 7.362], [3.292, 7.377, 9.43], [9.471, 5.108, 1.634], [4.126, 7.474, 1.116], [10.176, 0.221, 3.79], [5.623, 2.524, 0.831], [3.971, 2.238, 3.631]]}}, "structure_relaxed_by_dft": {"cubic_cell_side_angstrom": 10.635, "positions_angstrom": {"C": [[2.11, 2.348, 0.978], [9.118, 4.074, 6.416], [10.362, 4.143, 7.014], [4.014, 8.274, 4.785], [8.034, 4.231, 5.868], [5.127, 10.457, 8.505], [5.067, 3.689, 3.275], [8.326, 5.684, 0.292], [3.133, 2.666, 1.889], [0.015, 6.605, 6.684], [7.226, 4.843, 0.323], [2.597, 8.556, 4.409], [10.604, 9.613, 2.503], [0.872, 7.201, 5.837], [7.646, 1.765, 3.569], [4.354, 3.633, 1.842], [4.549, 7.99, 5.966], [6.407, 10.036, 8.13], [0.41, 5.32, 7.263], [4.437, 4.981, 1.169], [7.248, 3.437, 1.122], [1.669, 7.863, 5.113], [5.287, 7.494, 6.956], [7.067, 4.617, 4.965], [8.925, 1.55, 3.085]], "N": [[0.052, 2.492, 9.273], [2.511, 7.388, 0.353], [4.207, 4.952, 5.962], [8.159, 7.652, 8.648], [2.286, 3.447, 7.712], [6.383, 0.738, 6.097], [2.446, 8.686, 8.642], [5.041, 2.658, 9.888], [8.04, 8.213, 6.318], [5.65, 4.949, 8.55], [3.291, 0.217, 6.682], [9.044, 0.739, 7.816], [4.842, 0.662, 3.602], [3.009, 0.539, 9.668], [10.468, 9.162, 7.687], [0.007, 6.478, 1.727], [7.396, 2.313, 8.581], [6.077, 6.612, 3.814], [5.248, 0.797, 0.885], [8.778, 7.561, 3.706], [0.022, 7.401, 9.728], [1.267, 0.443, 4.224], [4.896, 2.62, 7.206], [3.044, 2.391, 5.142], [10.157, 3.584, 1.131], [2.759, 10.323, 1.805], [3.177, 6.066, 8.331], [4.856, 8.725, 2.095], [4.148, 5.973, 1.934], [0.74, 1.212, 6.715], [8.93, 8.588, 0.793], [4.914, 7.206, 10.174], [6.783, 9.438, 4.085], [8.509, 4.881, 2.959], [9.039, 1.019, 0.274], [0.657, 10.123, 10.378], [9.412, 10.186, 5.207], [1.307, 4.961, 10.1]], "Si": [[1.844, 5.016, 8.399], [4.844, 0.955, 6.888], [8.28, 8.872, 4.78], [2.076, 1.013, 5.638], [7.117, 3.606, 3.149], [7.766, 6.085, 3.905], [3.296, 10.102, 8.305], [4.636, 5.812, 7.408], [10.137, 10.594, 6.793], [6.884, 8.269, 7.606], [4.473, 10.448, 2.076], [0.827, 3.375, 0.018], [5.534, 5.498, 10.23], [9.095, 1.725, 9.253], [0.701, 2.679, 7.654], [9.869, 10.095, 0.755], [0.751, 8.883, 9.135], [9.746, 7.958, 2.28], [5.529, 8.23, 3.631], [5.329, 5.066, 4.555], [1.007, 6.527, 0.265], [7.398, 0.903, 7.551], [1.983, 0.481, 0.424], [5.888, 3.223, 8.519], [6.451, 0.498, 4.352], [8.905, 2.391, 1.387], [4.63, 1.005, 9.909], [8.87, 7.342, 10.184], [3.534, 3.42, 6.472], [1.776, 9.808, 3.135], [9.378, 7.814, 7.362], [3.303, 7.372, 9.417], [9.514, 5.123, 1.594], [4.113, 7.478, 1.115], [10.167, 0.244, 3.802], [5.637, 2.55, 0.862], [3.958, 2.218, 3.633]]}}, "run_times": ["melt and quenches on learned NEPs in LAMMPS, and an anneal on PET-MAD-S 1.6, 6 runs (100 atoms): 4,591 to 4,744 s each on 4 vCPUs (AMD EPYC).", "r²SCAN+rVV10 relaxation in VASP, 6 runs (100 atoms): 446 to 3,617 s each on 16 vCPUs (AMD EPYC, Intel Xeon).", "r²SCAN response to a field in VASP, 2 runs (100 atoms): 633 to 2,403 s each on 16 vCPUs (AMD EPYC, Intel Xeon).", "r²SCAN+rVV10 force constants in VASP, 2 runs (100 atoms): 513 to 716 s each on 16 vCPUs (AMD EPYC).", "r²SCAN+rVV10 elastic constants in VASP, 6 runs (100 atoms): 478 to 9,777 s each on 16 vCPUs (AMD EPYC, Intel Xeon).", "HSE06 levels in VASP, 4 runs (100 atoms): 113 to 1,985 s each on 16 vCPUs (AMD EPYC).", "r²SCAN optical spectrum in VASP, 4 runs (100 atoms): 574 to 765 s each on 16 vCPUs (AMD EPYC, Intel Xeon).", "r²SCAN response to a field in VASP, with no result, 2 runs: 69 to 415 s each on 16 vCPUs (AMD EPYC, Intel Xeon).", "r²SCAN response to a field in VASP (again, by damped steps, as the Born charges had missed their sum rule) (100 atoms): 5,034 s on 16 vCPUs (AMD EPYC)."]}